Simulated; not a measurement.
{"formula": "PtAg2Au6", "space_group": "C2/m", "property": "Mössbauer parameters", "of": {"nucleus": "197Au"}, "method": {"name": "r²SCAN", "program": "dft", "known_error": "Those of linear gold(I) were 11 to 38% too small, and those of square-planar gold(III) up to 1.9 mm/s off, most of all where the measured one is near zero."}, "notes": ["Spin–orbit coupling is left out, which can move the gradients at and beside Pt and Au. In our tests it moved some heavy elements' by next to nothing, and Bi's in Bi₂Se₃ by over half.", "Where the asymmetry is near 1, the signs and Vzz's axis say little."], "structure": {"cell": {"a": 9.062, "b": 4.109, "c": 8.691, "beta": 107.44}, "sites": [["Pt", "2a", 0, 0, 0], ["Ag", "4i", 0.3321, 0, 0.4439], ["Au", "4i", 0.0016, 0, 0.6666], ["Au", "4i", 0.3314, 0, 0.1106], ["Au", "4i", 0.3378, 0, 0.7801]], "relaxed_in": "r²SCAN", "starting_structure": "a calculated one from the Alexandria database"}, "values": {"sites": {"Au1": {"isomer_shift_mm_per_s": null, "quadrupole_splitting_mm_per_s": -0.71, "Vzz_1e21_V_per_m2": -6.72, "asymmetry": 0.05, "Vzz_axis": "along its bonds to Au and Pt"}, "Au2": {"isomer_shift_mm_per_s": null, "quadrupole_splitting_mm_per_s": 0.56, "Vzz_1e21_V_per_m2": 4.73, "asymmetry": 0.89, "Vzz_axis": "at 72° to its shortest bond (to Au)"}, "Au3": {"isomer_shift_mm_per_s": null, "quadrupole_splitting_mm_per_s": 0.35, "Vzz_1e21_V_per_m2": 2.96, "asymmetry": 0.88, "Vzz_axis": "at 77° to its shortest bond (to Au)"}}}, "ground_state": {"method": "r²SCAN", "program": "dft", "energy_above_hull_meV_per_atom": 22, "magnetic_order": "none"}, "notes_on_the_results": {"notes": ["The parameters are for atoms at rest. Velocities are for the γ ray of 77.3 keV. The splitting has the sign of eQVzz, for the ground level's tabulated quadrupole moment Q of +547 mb (Stone, IAEA, INDC(NDS)-0833, 2021). A site's number counts its element's sites in the structure's order.", "At Au1 the isomer shift comes out as −0.03 mm/s.", "At Au2 the isomer shift comes out as −0.59 mm/s.", "At Au3 the isomer shift comes out as −0.36 mm/s.", "By Löwdin's projections in the DFT code, Au1's d orbitals hold 9.78 electrons, and dxy + dx²−y² − (dxz + dyz)/2 − dz² is +0.01, with z along the axis of Vzz; Au2's d orbitals hold 9.75 electrons, and dxy + dx²−y² − (dxz + dyz)/2 − dz² is −0.01, with z along the axis of Vzz; Au3's d orbitals hold 9.77 electrons, and dxy + dx²−y² − (dxz + dyz)/2 − dz² is −0.01, with z along the axis of Vzz. These counts move charge from anions to cations, so they compare only between sites with like neighbours, and to about 0.03 electron. A positive imbalance makes Vzz more positive, but uneven p orbitals, which aren't counted, often outweigh it.", "The isomer shift is against a source in Pt, from the density at the nucleus by a straight line that is fitted to the measured shifts of 12 sites. It misses those by nearly a fifth of their range, so the shift isn't given as a value."]}, "run_times": {"this_property": ["r²SCAN single point with electric field gradients (9 atoms, 2,560 k-points): 54 s on 16 vCPUs (Intel Xeon).", "r²SCAN single point with electric field gradients on a coarser k-mesh as a check (9 atoms, 1,296 k-points): 35 s on 16 vCPUs (Intel Xeon).", "r²SCAN single point (9 atoms, 576 k-points): 17 s on 16 vCPUs (AMD EPYC).", "Together these used 28 vCPU-minutes."]}}